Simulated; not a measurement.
{"formula": "Fe3Zn2", "space_group": "P-1", "property": "magnetic ground state among collinear orders", "method": {"name": "r²SCAN", "program": "dft", "known_error": "On metals of V to Ni other than oxides and halides in our tests, it told rightly whether a magnet has a net moment or is an antiferromagnet in 82 of 96, made strong magnets' net moments 14% too large on average, and gave moments to 13 of 22 that have no magnetic order. Its competing phases and elements may have used any of our builds. Put on one zero, their energies agreed within 0.13 meV per atom in nine of ten, but about one magnetic run in fifty ended in another state."}, "notes": ["The moments are spins alone, and a site's is that within a sphere whose radius is about 0.4 of its atom's shortest bond.", "A label such as Fe1 counts that element's sites, in the structure's order.", "Moments that are too large can reverse the polarisation's sign, as they do in iron.", "r²SCAN puts the magnetic metals Cr, Fe and Co too low in energy beside many of their compounds, so one that has been made can seem unstable, most of all where that element is among its competing phases.", "In our tests r²SCAN made most magnetic metals' net moments too large, a few by over half. A weak moment can be several times too large, and even a large one may not be real."], "caution": "Some of these results are doubtful; see the notes after them.", "structure": {"cell": {"a": 4.841, "b": 4.907, "c": 5.77, "alpha": 72.87, "beta": 72.57, "gamma": 84.54}, "sites": [["Fe", "2i", 0.0885, 0.2082, 0.0499], ["Fe", "2i", 0.3006, 0.5868, 0.1416], ["Fe", "2i", 0.3045, 0.5885, 0.6651], ["Zn", "2i", 0.0972, 0.2024, 0.5505], ["Zn", "2i", 0.4993, 0.0104, 0.7551]], "relaxed_in": "r²SCAN", "starting_structure": "a calculated one from the Alexandria database"}, "values": {"magnetic_order": "ferromagnetic", "kind_of_order_is_decided_in_this_method": true, "net_moment_μB_per_formula_unit": 7.8, "magnetisation_T": 1.45, "site_moments_μB": {"Fe1": 2.73, "Fe2": 2.75, "Fe3": 2.79, "Zn1": -0.07, "Zn2": -0.06}, "spin_polarisation_at_fermi_level_percent": -28, "list_of_orders": [{"order": "parallel spins", "energy_meV_per_magnetic_atom": 0}, {"order": "spins opposed in none of the Fe2–Fe2 pairs at 2.40 Å, all of the Fe3–Fe3 pairs at 2.54 Å and none of the Fe1–Fe1 pairs at 2.56 Å", "energy_meV_per_magnetic_atom": 38}, {"order": "spins opposed in none of the Fe2–Fe2 pairs at 2.40 Å, none of the Fe3–Fe3 pairs at 2.54 Å and all of the Fe1–Fe1 pairs at 2.56 Å", "energy_meV_per_magnetic_atom": 44}, {"order": "spins opposed in all of the Fe2–Fe2 pairs at 2.40 Å, none of the Fe3–Fe3 pairs at 2.54 Å and none of the Fe1–Fe1 pairs at 2.56 Å", "energy_meV_per_magnetic_atom": 145}]}, "ground_state": {"method": "r²SCAN", "program": "dft", "energy_above_hull_meV_per_atom": 43}, "notes_on_the_results": {"notes": ["By their coarse meshes of k-points, the list's energies can be several meV off.", "The polarisation is averaged over about 0.1 eV, and is negative since it favours the minority spin.", "This is the lowest state found from 35 collinear starts. The list's distances and energies, per Fe, are from rougher runs with fewer k-points, on the structure relaxed from parallel spins. With the two compared states relaxed and with the full k-points, the best other state lies 35 meV per Fe higher. The list leaves out further states, from +78 up."]}}